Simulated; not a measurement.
{"material": "Cmcm ZrSi(001) on Pm-3m NdB₆(111)", "family": "joints between two conductors", "design": {"substrate": "NdB6", "film": "ZrSi", "fit": 1}, "method": "One abrupt interface between two stoichiometric slabs in vacuum, at 0 K, with the film strained to the substrate. Indices are on the axes of each space group's standard setting. Each crystal was relaxed beforehand in r²SCAN+rVV10 in VASP. The learned potential PET-MAD ranked its faces and endings, and with D3 chose the arrangement, and but for magnetic metals and some other magnets set the film's thinning and inner displacements and each slab's far face, which DFT holds as they are. r²SCAN+rVV10 in our DFT code (PAW, 480 eV, dipole correction) relaxed up to 6 Å on each side of the interface, and the same atoms of each slab alone, for up to three pairs of endings. The values are those of the pair with the highest work of separation less the cost of its two cuts, which is the potential's less what the bare slabs gain in DFT.", "check_against_measurements": {"summary": "The works were compared with published values for 30 pairs. The 6 pairs of solid elements, whose values rest on estimated surface energies, were 0.27 J/m² off (root mean square), but the 24 of a metal on a carbide, nitride or boride, mostly measured as liquid drops and then raised by 28% (the median by which the solid metals' calculated surface energies exceed their liquids' measured surface tensions), were 1.3 J/m² too high on average, and their differences hardly beat predicting none (1.15 against 1.26 J/m²). The work functions of 41 faces, nearly all of elements, were 0.31 eV off, and 0.11 eV too low on average. Works between other compounds, and the distance, are unchecked. About a fifth of the library was added after this comparison: most of its magnets, ordered alloys and semimetals, every crystal of over 24 atoms, and those with Pr, Nd or a noble gas.", "properties": {"work of separation": {"bar": "missed, with an error in a change of 1.18 J/m², against a bar of 0.45 and 1.44 for predicting no change", "least_change_taken_as_resolved": "1.45 J/m²"}, "contact potential": {"bar": "missed, with an error in a change of 0.41 eV, against a bar of 0.30 and 0.82 for predicting no change", "least_change_taken_as_resolved": "0.45 eV"}}}, "warnings": ["The 4f electrons of Nd are held in the core, as for a trivalent atom, by pslibrary's PAW files with an added f projector that was set by agreement with VASP.", "Nothing tests how far the two crystals would react in time, or whether this interface could be grown. Other faces, endings or oxygen contents can give very different values."], "substrate": {"formula": "NdB6", "space_group": "Pm-3m", "lattice_lengths_A": [4.124, 4.124, 4.124], "face": "(111)", "cells_in_the_ending": 1, "outer_planes_before_relaxing": "B₃, Nd at 0.5 Å, B₃ at 1.0 Å, B₃ at 2.4 Å", "on_the_relaxed_bare_face": "each element's outermost atom lies at a depth of 0.0 Å for B and 0.5 Å for Nd", "bare_work_function_eV": 4.08}, "film": {"formula": "ZrSi", "space_group": "Cmcm", "lattice_lengths_A": [3.763, 9.933, 3.751], "face": "(001)", "cells_in_the_ending": 1, "outer_planes_before_relaxing": "ZrSi, ZrSi at 1.9 Å", "on_the_relaxed_bare_face": "each element's outermost atom lies at a depth of 0.0 Å for Si and 0.2 Å for Zr", "note": "The lattice lengths are the unstrained crystal's, and the bare levels the strained film's.", "bare_work_function_eV": 3.7}, "fit": "6 cells of ZrSi(001) on 4 of NdB₆(111), with [010] along [1-21], in 117.8 Å² and 224 atoms; the film is strained by +3.3% and +1.7% in the plane and −1.7% along its normal", "values": {"work_of_separation_J_per_m2": 2.01, "shortest_distance_across_A": 1.99, "contact_potential_eV": -0.38}, "standard_errors": {}, "definitions": {"work_of_separation_J_per_m2": "The energy to part the interface into two relaxed slabs, with the film still strained.", "shortest_distance_across_A": "The shortest distance between an atom of the substrate and one of the film.", "contact_potential_eV": "The film's work function less the substrate's, on the bare faces that join."}, "search": ["the learned potential PET-MAD, with D3's dispersion, relaxed 32 placings, and has a work of separation of 2.22 J/m² for this one", "NdB₆ ends, before relaxing and in one cell of its face, in B₃, Nd at 0.5 Å, B₃ at 1.0 Å, B₃ at 2.4 Å", "ZrSi ends, before relaxing and in one cell of its face, in ZrSi, ZrSi at 1.9 Å", "the potential has no spin, and was given La in place of Nd"], "other_endings": [], "bonding": "shortest distance across 1.99 Å (Si–B, the film's atom first); contacts within 1.17 times their covalent radii and 0.7 Å of both atoms' shortest: Si–B 7.6 per nm² at 1.99–2.19 Å, Zr–B 14.4 per nm² at 2.38–2.91 Å, Si–Nd 0.8 per nm² at 2.86 Å", "structure": {"cell_A": [[0.0, 10.102, 0.0], [-11.665, 0.0, 0.0], [0.0, 0.0, 38.4]], "symbols": "B B B Nd B B B B B B Nd B B B B B B Nd B B B B B B Nd B B B B B B Nd B B B B B B Nd B B B B B B Nd B B B B B B Nd B B B B B B Nd B B B B B B Nd B B B B B B Nd B B B B B B Nd B B B B B B Nd B B B B B B Nd B B B B B B Nd B B B B B B Nd B B B B B B Nd B B B B B B Nd B B B B B B Nd B B B B B B Nd B B B Zr Si Zr Si Zr Si Zr Si Zr Si Zr Si Zr Si Zr Si Zr Si Zr Si Zr Si Zr Si Zr Si Zr Si Zr Si Zr Si Zr Si Zr Si Zr Si Zr Si Zr Si Zr Si Zr Si Zr Si Zr Si Zr Si Zr Si Zr Si Zr Si Zr Si Zr Si Zr Si Zr Si Zr Si Zr Si Zr Si Zr Si Zr Si Zr Si Zr Si Zr Si Zr Si", "substrate_atoms": 140, "positions_from_the_learned_potential_A": [[-0.8, 0.46, 7.5], [-2.91, 4.12, 7.5], [-5.03, 0.46, 7.5], [-5.84, 3.37, 7.91], [-2.06, 1.19, 8.24], [-2.92, 2.67, 8.24], [-3.77, 1.19, 8.24], [-3.78, 2.19, 9.72], [-2.92, 0.69, 9.72], [-2.05, 2.18, 9.72], [-8.75, 5.05, 10.28], [-4.96, 2.86, 10.7], [-5.84, 4.38, 10.7], [-6.71, 2.86, 10.7], [-6.71, 3.87, 12.14], [-5.83, 2.36, 12.14], [-4.96, 3.87, 12.14], [-2.92, 1.68, 12.66], [-7.87, 4.56, 13.15], [-5.84, 1.0, 13.13], [-3.8, 4.56, 13.13], [-0.87, 0.49, 14.55], [-2.92, 4.02, 14.53], [-4.97, 0.48, 14.55], [-5.83, 3.37, 15.13], [-2.05, 1.14, 15.5], [-2.92, 2.64, 15.46], [-3.79, 1.13, 15.5], [-3.81, 2.16, 16.91], [-2.92, 0.67, 16.98], [-2.03, 2.16, 16.91], [-5.94, 10.07, 17.32], [-5.01, 2.9, 17.73], [-5.82, 4.33, 17.98], [-6.66, 2.75, 18.09], [-3.72, 5.51, 7.5], [-5.83, 9.17, 7.5], [-7.94, 5.52, 7.5], [-8.76, 8.42, 7.91], [-4.97, 6.24, 8.24], [-5.83, 7.72, 8.24], [-6.69, 6.24, 8.24], [-6.7, 7.24, 9.72], [-5.83, 5.74, 9.72], [-4.97, 7.24, 9.72], [-11.66, 10.1, 10.28], [-7.87, 7.91, 10.7], [-8.75, 9.43, 10.7], [-9.63, 7.91, 10.7], [-9.62, 8.92, 12.14], [-8.75, 7.41, 12.14], [-7.88, 8.92, 12.14], [-5.83, 6.73, 12.66], [-10.78, 9.6, 13.13], [-8.75, 6.07, 13.15], [-6.72, 9.6, 13.13], [-3.79, 5.55, 14.58], [-5.85, 9.09, 14.57], [-7.87, 5.58, 14.59], [-8.75, 8.4, 15.15], [-4.95, 6.23, 15.6], [-5.82, 7.74, 15.58], [-6.7, 6.23, 15.59], [-6.7, 7.26, 17.03], [-5.84, 5.73, 17.07], [-4.92, 7.25, 17.05], [-8.75, 5.06, 17.48], [-7.91, 7.97, 17.89], [-8.76, 9.44, 17.76], [-9.6, 7.97, 17.88], [-6.64, 0.46, 7.5], [-8.75, 4.12, 7.5], [-10.86, 0.46, 7.5], [-0.01, 3.37, 7.91], [-7.89, 1.19, 8.24], [-8.75, 2.67, 8.24], [-9.61, 1.19, 8.24], [-9.62, 2.19, 9.72], [-8.75, 0.69, 9.72], [-7.89, 2.18, 9.72], [-2.91, 5.05, 10.28], [-10.79, 2.86, 10.7], [-0.0, 4.38, 10.7], [-0.88, 2.86, 10.7], [-0.87, 3.87, 12.14], [-11.66, 2.36, 12.14], [-10.79, 3.87, 12.14], [-8.75, 1.68, 12.66], [-2.04, 4.56, 13.13], [-0.0, 1.0, 13.12], [-9.63, 4.56, 13.15], [-6.72, 0.53, 14.55], [-8.75, 4.08, 14.59], [-10.78, 0.52, 14.55], [-11.66, 3.37, 15.14], [-7.88, 1.25, 15.53], [-8.75, 2.76, 15.59], [-9.63, 1.26, 15.53], [-9.64, 2.22, 17.02], [-8.75, 0.71, 16.93], [-7.87, 2.22, 17.02], [-11.56, 10.07, 17.31], [-10.85, 2.75, 18.09], [-0.02, 4.33, 17.97], [-0.84, 2.91, 17.73], [-9.55, 5.51, 7.5], [-11.66, 9.17, 7.5], [-2.11, 5.52, 7.5], [-2.92, 8.42, 7.91], [-10.81, 6.24, 8.24], [-11.66, 7.72, 8.24], [-0.86, 6.24, 8.24], [-0.87, 7.24, 9.72], [-0.0, 5.74, 9.72], [-10.8, 7.24, 9.72], [-5.83, 10.1, 10.28], [-2.04, 7.91, 10.7], [-2.92, 9.43, 10.7], [-3.8, 7.91, 10.7], [-3.79, 8.92, 12.14], [-2.92, 7.41, 12.14], [-2.04, 8.92, 12.14], [0.0, 6.73, 12.66], [-4.97, 9.59, 13.13], [-2.92, 6.07, 13.15], [-0.87, 9.59, 13.13], [-9.63, 5.58, 14.58], [-11.65, 9.09, 14.56], [-2.04, 5.55, 14.58], [-2.91, 8.41, 15.2], [-10.81, 6.23, 15.58], [-0.03, 7.74, 15.57], [-0.89, 6.23, 15.6], [-0.91, 7.25, 17.04], [-11.66, 5.73, 17.06], [-10.8, 7.26, 17.01], [-2.92, 4.89, 17.28], [-2.03, 7.94, 18.14], [-2.91, 9.44, 17.97], [-3.81, 7.95, 18.14], [-6.81, 6.73, 30.69], [-6.81, 3.73, 30.9], [-8.75, 4.58, 29.03], [-8.75, 7.38, 28.97], [-6.81, 6.71, 27.14], [-6.81, 3.93, 27.15], [-8.75, 4.6, 25.32], [-8.75, 7.38, 25.32], [-6.84, 6.71, 23.47], [-6.85, 3.91, 23.47], [-8.76, 4.59, 21.58], [-8.75, 7.31, 21.5], [-6.42, 6.73, 19.55], [-6.88, 3.96, 19.79], [-8.76, 1.68, 30.69], [-8.76, 8.78, 30.9], [-10.7, 9.63, 29.03], [-10.7, 2.33, 28.97], [-8.75, 1.66, 27.14], [-8.76, 8.98, 27.15], [-10.7, 9.65, 25.32], [-10.7, 2.33, 25.32], [-8.75, 1.63, 23.46], [-8.75, 8.95, 23.38], [-10.74, 9.63, 21.54], [-10.64, 2.31, 21.6], [-8.76, 1.67, 19.46], [-8.76, 8.81, 19.66], [-10.7, 6.73, 30.69], [-10.7, 3.73, 30.9], [-0.98, 4.58, 29.03], [-0.98, 7.38, 28.97], [-10.7, 6.71, 27.14], [-10.7, 3.93, 27.15], [-0.98, 4.6, 25.32], [-0.98, 7.38, 25.32], [-10.66, 6.71, 23.47], [-10.66, 3.91, 23.47], [-0.92, 4.59, 21.71], [-0.93, 7.41, 21.71], [-11.12, 6.74, 19.52], [-10.64, 3.96, 19.79], [-0.98, 1.68, 30.69], [-0.98, 8.78, 30.9], [-2.92, 9.63, 29.03], [-2.92, 2.33, 28.97], [-0.98, 1.66, 27.14], [-0.98, 8.98, 27.15], [-2.92, 9.65, 25.32], [-2.92, 2.33, 25.32], [-0.93, 1.67, 23.49], [-0.93, 9.0, 23.5], [-2.92, 9.69, 21.8], [-2.92, 2.34, 21.75], [-1.01, 1.84, 19.89], [-1.28, 9.01, 19.79], [-2.92, 6.73, 30.69], [-2.92, 3.73, 30.9], [-4.87, 4.58, 29.03], [-4.87, 7.38, 28.97], [-2.92, 6.71, 27.14], [-2.92, 3.93, 27.15], [-4.87, 4.6, 25.32], [-4.87, 7.38, 25.32], [-2.92, 6.74, 23.52], [-2.92, 3.95, 23.52], [-4.92, 4.59, 21.71], [-4.91, 7.41, 21.7], [-2.92, 6.72, 20.14], [-2.92, 3.9, 20.01], [-4.87, 1.68, 30.69], [-4.87, 8.78, 30.9], [-6.81, 9.63, 29.03], [-6.81, 2.33, 28.97], [-4.87, 1.66, 27.14], [-4.87, 8.98, 27.15], [-6.81, 9.65, 25.32], [-6.81, 2.33, 25.32], [-4.91, 1.67, 23.49], [-4.92, 9.0, 23.5], [-6.77, 9.63, 21.54], [-6.87, 2.31, 21.6], [-4.83, 1.84, 19.88], [-4.56, 9.01, 19.79]], "relaxed_positions_A": [[-0.8, 0.46, 7.5], [-2.91, 4.12, 7.5], [-5.03, 0.46, 7.5], [-5.84, 3.37, 7.91], [-2.06, 1.19, 8.24], [-2.92, 2.67, 8.24], [-3.77, 1.19, 8.24], [-3.78, 2.19, 9.72], [-2.92, 0.69, 9.72], [-2.05, 2.18, 9.72], [-8.75, 5.05, 10.28], [-4.96, 2.86, 10.7], [-5.84, 4.38, 10.7], [-6.71, 2.86, 10.7], [-6.71, 3.87, 12.14], [-5.83, 2.36, 12.14], [-4.96, 3.87, 12.14], [-2.92, 1.68, 12.66], [-7.87, 4.56, 13.11], [-5.83, 1.0, 13.1], [-3.79, 4.56, 13.1], [-0.86, 0.48, 14.52], [-2.92, 4.01, 14.51], [-4.97, 0.48, 14.53], [-5.86, 3.36, 15.13], [-2.04, 1.13, 15.46], [-2.92, 2.63, 15.41], [-3.79, 1.13, 15.46], [-3.8, 2.14, 16.87], [-2.92, 0.64, 16.92], [-2.03, 2.14, 16.87], [-6.01, 10.04, 17.26], [-4.99, 2.91, 17.66], [-5.81, 4.31, 17.89], [-6.66, 2.76, 18.01], [-3.72, 5.51, 7.5], [-5.83, 9.17, 7.5], [-7.94, 5.52, 7.5], [-8.76, 8.42, 7.91], [-4.97, 6.24, 8.24], [-5.83, 7.72, 8.24], [-6.69, 6.24, 8.24], [-6.7, 7.24, 9.72], [-5.83, 5.74, 9.72], [-4.97, 7.24, 9.72], [-11.66, 10.1, 10.28], [-7.87, 7.91, 10.7], [-8.75, 9.43, 10.7], [-9.63, 7.91, 10.7], [-9.62, 8.92, 12.14], [-8.75, 7.41, 12.14], [-7.88, 8.92, 12.14], [-5.83, 6.73, 12.66], [-10.78, 9.59, 13.11], [-8.75, 6.07, 13.11], [-6.72, 9.59, 13.11], [-3.8, 5.54, 14.56], [-5.84, 9.07, 14.54], [-7.87, 5.58, 14.55], [-8.75, 8.38, 15.2], [-4.94, 6.22, 15.57], [-5.82, 7.74, 15.53], [-6.7, 6.23, 15.53], [-6.71, 7.24, 16.98], [-5.86, 5.71, 17.01], [-4.93, 7.24, 17.0], [-8.75, 5.01, 17.33], [-7.9, 7.97, 17.87], [-8.75, 9.45, 17.74], [-9.6, 7.97, 17.87], [-6.64, 0.46, 7.5], [-8.75, 4.12, 7.5], [-10.86, 0.46, 7.5], [-0.01, 3.37, 7.91], [-7.89, 1.19, 8.24], [-8.75, 2.67, 8.24], [-9.61, 1.19, 8.24], [-9.62, 2.19, 9.72], [-8.75, 0.69, 9.72], [-7.89, 2.18, 9.72], [-2.91, 5.05, 10.28], [-10.79, 2.86, 10.7], [-0.0, 4.38, 10.7], [-0.88, 2.86, 10.7], [-0.87, 3.87, 12.14], [-11.66, 2.36, 12.14], [-10.79, 3.87, 12.14], [-8.75, 1.68, 12.66], [-2.04, 4.56, 13.1], [0.0, 1.0, 13.1], [-9.63, 4.56, 13.11], [-6.72, 0.51, 14.52], [-8.75, 4.06, 14.54], [-10.78, 0.51, 14.52], [-11.63, 3.37, 15.13], [-7.87, 1.23, 15.47], [-8.75, 2.74, 15.51], [-9.63, 1.23, 15.47], [-9.64, 2.2, 16.96], [-8.75, 0.69, 16.87], [-7.86, 2.2, 16.96], [-11.5, 10.04, 17.26], [-10.84, 2.76, 18.01], [-0.02, 4.32, 17.89], [-0.85, 2.91, 17.66], [-9.55, 5.51, 7.5], [-11.66, 9.17, 7.5], [-2.11, 5.52, 7.5], [-2.92, 8.42, 7.91], [-10.81, 6.24, 8.24], [-11.66, 7.72, 8.24], [-0.86, 6.24, 8.24], [-0.87, 7.24, 9.72], [-0.0, 5.74, 9.72], [-10.8, 7.24, 9.72], [-5.83, 10.1, 10.28], [-2.04, 7.91, 10.7], [-2.92, 9.43, 10.7], [-3.8, 7.91, 10.7], [-3.79, 8.92, 12.14], [-2.92, 7.41, 12.14], [-2.04, 8.92, 12.14], [0.0, 6.73, 12.66], [-4.97, 9.58, 13.1], [-2.92, 6.08, 13.13], [-0.87, 9.58, 13.1], [-9.63, 5.58, 14.55], [-11.66, 9.07, 14.54], [-2.04, 5.54, 14.56], [-2.92, 8.41, 15.11], [-10.8, 6.23, 15.53], [-0.02, 7.74, 15.53], [-0.89, 6.22, 15.57], [-0.9, 7.24, 17.0], [-11.64, 5.71, 17.0], [-10.79, 7.24, 16.98], [-2.91, 4.81, 17.26], [-2.03, 7.93, 18.06], [-2.91, 9.38, 17.82], [-3.81, 7.94, 18.05], [-6.81, 6.77, 30.68], [-6.81, 3.77, 30.9], [-8.76, 4.62, 29.02], [-8.76, 7.42, 28.97], [-6.81, 6.74, 27.14], [-6.81, 3.96, 27.14], [-8.76, 4.63, 25.31], [-8.76, 7.42, 25.31], [-6.84, 6.77, 23.46], [-6.85, 3.95, 23.45], [-8.76, 4.63, 21.53], [-8.76, 7.34, 21.48], [-6.58, 6.81, 19.6], [-6.88, 3.98, 19.72], [-8.76, 1.71, 30.68], [-8.76, 8.82, 30.9], [-10.7, 9.67, 29.02], [-10.7, 2.36, 28.97], [-8.76, 1.69, 27.14], [-8.76, 9.01, 27.14], [-10.7, 9.68, 25.31], [-10.7, 2.37, 25.31], [-8.76, 1.68, 23.44], [-8.76, 9.0, 23.37], [-10.74, 9.67, 21.53], [-10.64, 2.34, 21.56], [-8.75, 1.71, 19.39], [-8.76, 8.9, 19.66], [-10.7, 6.77, 30.68], [-10.7, 3.77, 30.9], [-0.98, 4.62, 29.02], [-0.98, 7.42, 28.97], [-10.7, 6.74, 27.14], [-10.7, 3.96, 27.14], [-0.98, 4.63, 25.31], [-0.98, 7.42, 25.31], [-10.67, 6.76, 23.46], [-10.66, 3.95, 23.45], [-0.92, 4.64, 21.69], [-0.93, 7.44, 21.65], [-10.93, 6.81, 19.59], [-10.63, 3.98, 19.72], [-0.98, 1.71, 30.68], [-0.98, 8.82, 30.9], [-2.92, 9.67, 29.02], [-2.92, 2.36, 28.97], [-0.98, 1.69, 27.14], [-0.98, 9.01, 27.14], [-2.92, 9.68, 25.31], [-2.92, 2.37, 25.31], [-0.94, 1.73, 23.47], [-0.94, 9.03, 23.47], [-2.92, 9.7, 21.74], [-2.92, 2.37, 21.7], [-1.02, 1.91, 19.81], [-1.27, 9.05, 19.71], [-2.92, 6.77, 30.68], [-2.93, 3.77, 30.9], [-4.87, 4.62, 29.02], [-4.87, 7.42, 28.97], [-2.92, 6.74, 27.14], [-2.93, 3.96, 27.14], [-4.87, 4.63, 25.31], [-4.87, 7.42, 25.31], [-2.92, 6.79, 23.5], [-2.92, 3.99, 23.5], [-4.92, 4.64, 21.69], [-4.91, 7.44, 21.65], [-2.92, 6.79, 20.08], [-2.92, 4.0, 20.0], [-4.87, 1.71, 30.68], [-4.87, 8.82, 30.9], [-6.81, 9.67, 29.02], [-6.81, 2.36, 28.97], [-4.87, 1.69, 27.14], [-4.87, 9.01, 27.14], [-6.81, 9.68, 25.31], [-6.81, 2.37, 25.31], [-4.9, 1.73, 23.47], [-4.91, 9.03, 23.47], [-6.77, 9.67, 21.53], [-6.87, 2.34, 21.56], [-4.83, 1.91, 19.82], [-4.57, 9.04, 19.71]], "largest_force_eV_per_A": 0.052}, "run_times": ["structure search with the learned potential PET-MAD and D3 (224 atoms): 659 s on 16 vCPUs (AMD EPYC).", "r²SCAN+rVV10 relaxation of a slab in our DFT code, 3 runs (84 to 224 atoms): 93 to 488 s each on 16 vCPUs (Intel Xeon).", "r²SCAN+rVV10 single point of a slab in our DFT code (224 atoms): 253 s on 60 vCPUs (AMD EPYC).", "r²SCAN+rVV10 single point of a slab in our DFT code, 2 runs (84 to 140 atoms): 129 to 230 s each on 16 vCPUs (Intel Xeon)."]}